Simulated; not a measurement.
{"formula": "Cu4AgAu7", "space_group": "P-1", "property": "plasma frequency and Fermi velocity", "method": {"name": "r²SCAN", "program": "The DFT code and BoltzTraP2 26.3.1", "known_error": "In our tests on 28 metals, its plasma frequencies missed the measured ones by 13% in the median and were mostly too high, most of all in the magnets Fe and FeSn, at 1.7 and 2.6 times the measured."}, "notes": ["BoltzTraP2 interpolated the bands from 13548 irreducible k-points. The sums over the Fermi surface are at 300 K, without spin–orbit coupling. The plasma frequency is Drude's, unscreened. All electrons are taken to have one mean free path λ, which isn't calculated. Correlations that make electrons heavier are left out."], "values": {"plasma_frequency_eV": 7.3, "rms_fermi_velocity_1e5_m_per_s": 10.8, "resistivity_times_mean_free_path_1e-16_ohm_m2": 10.3, "lowest_plasma_frequency_eV": 6.65, "highest_plasma_frequency_eV": 7.81, "resistivity_times_mean_free_path_along_best_axis_1e-16_ohm_m2": 9.14, "resistivity_times_mean_free_path_along_worst_axis_1e-16_ohm_m2": 11.9}, "structure": {"cell": {"a": 4.965, "b": 5.585, "c": 7.292, "alpha": 78.63, "beta": 71.9, "gamma": 89.75}, "sites": [["Cu", "2i", 0.1625, 0.4145, 0.3308], ["Cu", "2i", 0.3453, 0.8307, 0.6643], ["Ag", "1a", 0, 0, 0], ["Au", "1c", 0, 0.5, 0], ["Au", "2i", 0.1797, 0.9095, 0.3487], ["Au", "2i", 0.3171, 0.3375, 0.6534], ["Au", "2i", 0.4983, 0.7484, 0.9937]], "relaxed_in": "r²SCAN", "starting_structure": "a calculated one from the Alexandria database"}, "ground_state": {"method": "r²SCAN", "program": "dft", "energy_above_hull_meV_per_atom": 38, "magnetic_order": "none"}, "notes_on_the_results": {"notes": ["The plasma frequency is 7.81 eV at 15° from the normal to the bc plane, 7.39 at 10° from [011] and 6.65 at 15° from [01−1], with a root mean square of 7.30. On their own k-mesh, these sums have 0.28 states per eV and atom at the Fermi level.", "The resistivity times λ is 9.14 × 10⁻¹⁶ Ω m² at 10° from the normal to the bc plane, 10.3 at 6° from [011] and 11.9 at 14° from [01−1], with a harmonic mean of 10.3."]}, "run_times": {"this_property": ["r²SCAN single point with band energies, 34 runs (12 atoms, 240 k-points): from 15 s (bands at 242 k-points) to 1.9 min (bands at 753 k-points) on 16 vCPUs, summing to 23 min.", "BoltzTraP2, band interpolation and Boltzmann transport, 3 runs (12 atoms, 6 bands): from 12 s (242 irreducible k-points) to 21 s (1,585 irreducible k-points) on 4 vCPUs (AMD EPYC), summing to 52 s.", "BoltzTraP2, band interpolation and Boltzmann transport, 2 runs (12 atoms, 6 bands): 43 s (4,578 irreducible k-points) and 8.8 min (13,548 irreducible k-points) on 32 vCPUs (AMD EPYC).", "Together these used 11 vCPU-hours."]}}